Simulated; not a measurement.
{"formula": "ZrCo4Ge6", "space_group": "I-42m", "property": "Bader charges", "method": {"name": "r²SCAN, with Bader's analysis of the density", "program": "our DFT code", "known_error": "In our tests on over 100 crystals, our DFT code's and VASP's mean charges of an element differed by 0.01 e in the median, and by about 0.3 e at most, in perchlorates, where our DFT code's match a calculation with all the electrons."}, "notes": ["A Bader charge is not an oxidation state: in a salt it's usually smaller, and in an alloy it also counts how the atoms share the space.", "Our own script averages the atoms' charges, and gives any maximum of the density on a bond between two like atoms of a non-metal or metalloid to those atoms.", "Electrons between the atoms, as in an electride, count as an atom's unless the density has a maximum there.", "The remaining notes are on the crystal's structure and ground state.", "r²SCAN puts the magnetic metals Cr, Fe and Co too low in energy beside many of their compounds, so one that has been made can seem unstable, most of all where that element is among its competing phases."], "caution": "The crystal's structure or ground state is in some doubt; see the notes after the results.", "values": {"mean_charges_e": {"Zr": 1.66, "Co": -0.38, "Ge": -0.03}, "mean_basin_volumes_Å3": {"Zr": 14.3, "Co": 12.2, "Ge": 16.4}}, "structure": {"cell": {"a": 6.156, "c": 8.518}, "sites": [["Zr", "2a", 0, 0, 0], ["Co", "8i", 0.184, 0.184, 0.4216], ["Ge", "4c", 0, 0.5, 0], ["Ge", "8i", 0.1655, 0.1655, 0.7037]], "relaxed_in": "r²SCAN", "starting_structure": "a calculated one from the Alexandria database"}, "ground_state": {"method": "r²SCAN", "program": "our DFT code", "energy_above_hull_meV_per_atom": 66, "magnetic_order": "ferromagnetic", "kind_of_order_is_decided_in_this_method": false}, "notes_on_the_results": {"notes": ["The remaining notes are on the crystal's structure and ground state.", "The magnetic order is undecided, since the lowest states are too close to rank with confidence. DFT often gives a metal weak moments that the real one lacks, so this one's may not be real."]}, "run_times": {"this_property": ["Our DFT code, r²SCAN single point with Bader charges (11 atoms, 8×8×8 k-mesh, spin-polarised): 53 s on 16 vCPUs (AMD EPYC)."]}}